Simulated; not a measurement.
{"formula": "MgSiO3", "space_group": "Pbcn", "property": "electric field gradients and quadrupole couplings", "method": {"name": "r²SCAN", "program": "dft", "known_error": "In our tests on 74 crystals, 83 quadrupole couplings of various elements lay typically 10% from the measured ones, and within 25% four times in five, though small ones can be far off."}, "notes": ["The gradients are for atoms at rest. Vzz is the tensor's principal value of largest size. A coupling is the size of eQVzz/h, for the isotope's tabulated quadrupole moment Q (Stone, IAEA, INDC(NDS)-0833, 2021). A site's number counts its element's sites in the structure's order.", "The remaining notes are on the crystal's structure and ground state.", "A real form can lie above another if it is made at high pressure or temperature. DFT can also misrank two forms, as r²SCAN puts rutile above anatase, and hcp Co above bcc.", "The gap in r²SCAN is typically 20 to 30% too narrow, by our tests."], "values": {"sites": {"Mg1": {"Vzz_1e21_V_per_m2": -0.46, "asymmetry": 0.21, "Vzz_axis": "at 67° to its shortest bond (to O)", "isotope": "25Mg", "quadrupole_coupling_size_MHz": 2.2, "highest_NQR_line_MHz": 0.655}, "Mg2": {"Vzz_1e21_V_per_m2": -2.17, "asymmetry": 0.21, "Vzz_axis": "towards a neighbouring O", "isotope": "25Mg", "quadrupole_coupling_size_MHz": 10.4, "highest_NQR_line_MHz": 3.1}, "Si": {"Vzz_1e21_V_per_m2": -4.04, "asymmetry": 0.43}, "O1": {"Vzz_1e21_V_per_m2": 4.87, "asymmetry": 0.24, "isotope": "17O", "quadrupole_coupling_size_MHz": 3.01, "highest_NQR_line_MHz": 0.894}, "O2": {"Vzz_1e21_V_per_m2": 4.73, "asymmetry": 0.37, "isotope": "17O", "quadrupole_coupling_size_MHz": 2.93, "highest_NQR_line_MHz": 0.856}, "O3": {"Vzz_1e21_V_per_m2": 7.91, "asymmetry": 0.6, "isotope": "17O", "quadrupole_coupling_size_MHz": 4.89, "highest_NQR_line_MHz": 1.38}}}, "structure": {"cell": {"a": 9.263, "b": 8.726, "c": 5.317}, "sites": [["Mg", "4c", 0, 0.0962, 0.25], ["Mg", "4c", 0, 0.7371, 0.25], ["Si", "8d", 0.2078, 0.4088, 0.0663], ["O", "8d", 0.1181, 0.0939, 0.5783], ["O", "8d", 0.1231, 0.2502, 0.0696], ["O", "8d", 0.1504, 0.4753, 0.7901]], "relaxed_in": "r²SCAN", "starting_structure": "a measured one from the Crystallography Open Database"}, "ground_state": {"method": "r²SCAN", "program": "dft", "energy_above_hull_meV_per_atom": 6, "magnetic_order": "none"}, "notes_on_the_results": {"notes": ["The remaining notes are on the crystal's structure and ground state.", "The crystal lies 6 meV per atom above another structure of this formula, a measured one (COD 1548551) in space group P2_1/c."]}, "run_times": {"this_property": ["r²SCAN single point with electric field gradients (40 atoms, 90 k-points): 5 s on 16 vCPUs (AMD EPYC)."]}}